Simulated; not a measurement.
{"step": "Ti(CH3CH(CH3)O)(NH2)* → Ti(CH3CH(CH3)O)* + NH2*", "face": "TiN(100)", "about": "Part of a network of reactions for the thermal atomic layer deposition of TiN on itself. The slab was cut from the crystal at rev-vdW-DF2's lattice (a = 4.230 Å), and is 6.4 Å thick, with its lowest 50% of atoms held and N and Ti outermost. In rev-vdW-DF2 it had the lowest surface energy of 6 endings with the film's own formula, of 6 low-index faces that aren't polar, each in its smallest cell. In rev-vdW-DF2's tests of this slab with Cl, CO and an adatom, a finer k-mesh than the energies' moved an energy of adsorption by up to 0.03 eV (1.4%), a wider cell (where the site was the same) by 0.010 eV (0.5%), and more held layers by 0.12 eV (6.2%), where the percentages are of those energies' mean size. Its low work function can bring the program's warning of density in the vacuum, but 7.5 Å more vacuum moved the energies of NH₃, NH₂ and Br by under 0.001 eV (0.1% of their binding). Vibrations are taken on a rigid slab, so by the reduced mass the stretch of a bond to one of its N, other than H's, can be a quarter or more too low.", "method": "Plane-wave PAW DFT in our DFT code. rev-vdW-DF2 made the structures and vibrations, from starts that learned potentials proposed, and r²SCAN+rVV10, optB88-vdW and RPBE are single points on those structures. optB88-vdW is close kin to rev-vdW-DF2, so their agreement shows little, and RPBE has no dispersion, so it binds large fragments too weakly. A star marks what is adsorbed. Each fragment is alone in its cell on a clean face, where a film that grows is crowded and rough. Energies are electronic, with no zero-point energy unless they say so. The slab is Ti48N48, with its lowest 48 atoms held, in a cell of 1.07 nm² by 25 Å, with a dipole correction. Its k-mesh is 2×2 shifted for structures and 3×3 for energies, which are extrapolated from a Gaussian smearing of 0.2 eV. Each energy had a search for lower electronic states. rev-vdW-DF2's also tested for a magnet, and the other methods have spin only where it found one. Wavenumbers are with the slab held still, so by the reduced mass the stretch of a bond to one of its atoms is too low, by up to about half where that atom is much the lighter. Reactants and products are each at their lowest found, and apart, from runs that aren't among those timed here. Atoms count as bonded within 1.22 times the sum of their covalent radii plus 0.1 Å, and hollows of different stacking aren't told apart.", "search": "The learned potential PET-MAD began 18 scans and 40 guesses with the bonds half made, and refined the lowest, which it also tried at 24 other places. Another learned potential climbed from 32 copies of the lowest tops. DFT tried 4 of the lowest paths, and a lower one may exist. Moves between sites and conformers are taken to be faster than the step. One calculator jumped between all these structures, which is the likely cause of any warning on its trajectory's energy.", "known_errors": ["Against 15 barriers of small molecules on Ru, Rh, Ir and NiAl, derived from measurements (three are those of functionals that match molecular beams, one of them RPBE), the mean absolute error was 0.41 eV (46% of the mean size) in rev-vdW-DF2, 0.50 (55%) in r²SCAN+rVV10, 0.35 (39%) in optB88-vdW and 0.16 (18%) in RPBE. On average rev-vdW-DF2 put the 7 from the gas 0.56 eV (77%) too low, the 5 splittings on the surface 0.29 eV (31%) too low and the 3 recombinations 0.28 eV (22%) too high. In rev-vdW-DF2, 29 differences between them of over 0.2 eV (0.87 on average) were 58% off, and 86% had the right sign. So rev-vdW-DF2 missed our pass mark (0.2 eV and 25%, with differences under 50% off and 85% right in sign). RPBE met it. Trends between faces are barely tested. No measured case had a halogen, a precursor or a large ligand, or was on Mo or a silicide.", "In all 26 whole reactions that were checked against tabulated enthalpies (of metal halides, carbonyls and RuO₄), all four methods put the way from the gaseous precursor to the film too far uphill, by a mean 1.6 to 1.9 eV a molecule (47% to 57% of the mean size). Their spread doesn't show this error, and how it's shared among the steps is unknown.", "A random 162 steps were searched again on PET-MAD alone, about three times as hard and from another seed. In rev-vdW-DF2 its top was over 0.1 eV lower (about 14% of a typical barrier) in 24, and that much higher in 11. Only 10 of the lower ones were converged saddles that lead to the products, and those were at most 0.5 eV lower.", "As a test of the program alone, VASP made r²SCAN+rVV10 single points on the same structures for 1099 steps of smaller fragments without spin. Its barriers differed from our DFT code's by a mean 0.004 eV (0.6% of their mean size), and by at most 0.03."], "outcome": "The top is a saddle that was converged on DFT's forces, with a negative curvature along its mode. DFT relaxations from its two sides gave the structures before and after it. Those could stop at 0.05 eV/Å, so either may be a shelf and no true minimum.", "top_above_the_reactants_eV": {"rev-vdW-DF2": 2.14, "r²SCAN+rVV10": 2.08, "optB88-vdW": 2.12, "RPBE": 2.11, "range": "0.06 eV, 3% of their mean size (0.06 eV without RPBE)"}, "reaction_energy_eV": {"rev-vdW-DF2": 2.01, "r²SCAN+rVV10": 1.91, "optB88-vdW": 1.97, "RPBE": 1.83, "range": "0.18 eV, 9% of their mean size (0.10 eV without RPBE)", "signs": "agree"}, "rates": {"about": "By transition-state theory, at kT/h over the highest in free energy of the top and the two sides, with no tunnelling, diffusion or count of equivalent paths. Where two fragments meet, a constant is per site, and is to be multiplied by both coverages. The adsorbate's atoms vibrate harmonically on a rigid slab, with imaginary modes and those under 50 cm⁻¹ raised to that, which understates the entropy of what is loosely bound.", "°C": [200, 300, 400], "forward": {"rev-vdW-DF2_zero_point_change_to_the_top_eV": -0.01, "rev-vdW-DF2_prefactor_over_the_top_at_300_°C_per_s": "4.6e+12", "log10_rate_constant_per_s": {"rev-vdW-DF2": [-10.0, -6.0, -3.3], "r²SCAN+rVV10": [-9.4, -5.5, -2.8], "optB88-vdW": [-9.8, -5.9, -3.1], "RPBE": [-9.7, -5.8, -3.0], "range": [0.6, 0.5, 0.5], "range_without_RPBE": [0.6, 0.5, 0.5]}}, "backward": {"rev-vdW-DF2_zero_point_change_to_the_top_eV": 0.03, "rev-vdW-DF2_prefactor_over_the_top_at_300_°C_per_s": "1.1e+12", "log10_rate_constant_per_s": {"rev-vdW-DF2": [10.5, 10.7, 10.9], "r²SCAN+rVV10": [10.1, 10.4, 10.6], "optB88-vdW": [10.2, 10.5, 10.7], "RPBE": [8.9, 9.4, 9.8], "range": [1.6, 1.3, 1.1], "range_without_RPBE": [0.4, 0.3, 0.3]}}}, "in_rev-vdW-DF2": {"apart": {"Ti(CH3CH(CH3)O)(NH2)*": "Ti to 1 N and 4 Ti; O to 1 Ti; N to 1 Ti", "Ti(CH3CH(CH3)O)*": "Ti to 1 N and 4 Ti; O to 1 Ti", "NH2*": "N to 1 Ti"}, "along_the_path": {"before": {"eV_against_the_top_on_the_structures_mesh": -1.56, "parting_Ti1–N13_Å": 2.01, "bonded": "Ti to 1 N and 4 Ti; O to 1 Ti; N to 1 Ti"}, "top": {"eV_against_the_top_on_the_structures_mesh": 0.0, "parting_Ti1–N13_Å": 3.22, "bonded": "Ti to 1 N and 4 Ti; O to 1 Ti; N to 2 Ti"}, "after": {"eV_against_the_top_on_the_structures_mesh": -0.01, "parting_Ti1–N13_Å": 3.54, "bonded": "Ti to 1 N and 4 Ti; O to 1 Ti; N to 2 Ti"}}, "at_the_top": {"bonds_to_the_slab_Å": {"Ti1–N(s)": [1.87], "Ti1–Ti(s)": [2.77, 2.8, 3.08, 3.1], "O12–Ti(s)": [2.19], "N13–Ti(s)": [2.29, 2.29]}, "own_bonds_Å": {"C2–C6": 1.52, "C6–C8": 1.52, "Ti1–O12": 1.91, "C6–O12": 1.43}, "bader_charge_e": -0.3, "bader_charges_e": {"Ti1": 1.02, "C2": 0.02, "C6": 0.52, "C8": 0.01, "O12": -1.18, "N13": -1.22}, "work_function_eV": {"clean": 3.17, "with_it": 2.9}, "d_band_centre_of_the_bonded_atoms_when_clean_eV": 0.79, "moment_of_the_cell_μB": 1.28, "largest_move_of_a_slab_atom_Å": 0.23, "wavenumbers_cm-1": "78i 49 55 72 115 123 151 184 227 228 269 314 330 350 395 495 528 566 635 732 827 894 912 935 1094 1118 1147 1285 1303 1338 1355 1423 1430 1438 1451 1468 2825 2922 2936 2987 3003 3007 3009 3300 3405", "structure_Å": "Ti1 0.00 0.00 1.86; C2 3.77 0.79 3.50; H3 4.58 0.43 4.15; H4 3.17 1.52 4.07; H5 4.22 1.30 2.64; C6 2.90 -0.37 3.04; H7 3.52 -1.09 2.47; C8 2.25 -1.12 4.20; H9 1.62 -1.94 3.82; H10 1.61 -0.43 4.79; H11 3.01 -1.54 4.87; O12 1.89 0.12 2.16; N13 -1.81 2.67 1.82; H14 -1.39 3.36 2.46; H15 -2.35 2.01 2.40; Ti(s) -0.59 1.97 0.01; Ti(s) 2.05 0.22 -0.03; Ti(s) -2.26 -0.69 -0.12; Ti(s) 0.33 -2.39 -0.09; N(s) -0.11 -0.21 0.01; Ti(s) -2.95 3.47 0.01"}}, "run_times": ["a search for a fragment's poses with the learned potential PET-MAD (111 atoms): 1,111 s on 16 vCPUs (AMD EPYC).", "a search for a step's saddles with the learned potential PET-MAD (111 atoms): 3,142 s on 16 vCPUs (Intel Xeon).", "rev-vdW-DF2 search for a saddle and its ends in our DFT code, with the learned potential PET-MAD choosing the steps, 2 runs (111 atoms): 1,829 to 4,946 s each on 16 vCPUs (Intel Xeon).", "rev-vdW-DF2 relaxation of a slab in our DFT code (96 atoms): 72 s on 16 vCPUs (Intel Xeon).", "rev-vdW-DF2 single point on a slab in our DFT code, with a search for lower electronic states, 2 runs (96 atoms): 53 to 339 s each on 16 vCPUs (AMD EPYC, Intel Xeon).", "r²SCAN+rVV10 single point on a slab in our DFT code, with a search for lower electronic states (96 atoms): 141 s on 16 vCPUs (AMD EPYC).", "optB88-vdW single point on a slab in our DFT code, with a search for lower electronic states (96 atoms): 53 s on 16 vCPUs (AMD EPYC).", "RPBE single point on a slab in our DFT code, with a search for lower electronic states (96 atoms): 125 s on 16 vCPUs (Intel Xeon).", "searches for saddles and their ends with a learned potential, and not DFT (111 atoms): 31 s on one shared H100.", "rev-vdW-DF2 single point on a slab in our DFT code, with a search for lower electronic states (111 atoms): 349 s on 32 vCPUs (Intel Xeon).", "r²SCAN+rVV10 single point on a slab in our DFT code, with a search for lower electronic states (111 atoms): 661 s on 32 vCPUs (Intel Xeon).", "optB88-vdW single point on a slab in our DFT code, with a search for lower electronic states (111 atoms): 195 s on 32 vCPUs (AMD EPYC).", "RPBE single point on a slab in our DFT code, with a search for lower electronic states (111 atoms): 183 s on 32 vCPUs (AMD EPYC).", "rev-vdW-DF2 force constants of an adsorbate by finite differences in our DFT code, 3 runs (111 atoms): 928 to 1,986 s each on 16 vCPUs (AMD EPYC, Intel Xeon)."]}